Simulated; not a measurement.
{"formula": "TbTaO4", "space_group": "P2/c", "property": "lattice thermal conductivity", "of": {"temperature_K": 300}, "method": {"name": "the phonons' Boltzmann equation with three-phonon, four-phonon and isotope scattering, and wave-like tunnelling between branches, on forces from r²SCAN", "program": "Our DFT code, phono3py 4.13 and FourPhonon 1.3, with our own scripts for the force constants", "known_error": "In our test of r²SCAN near 300 K on 44 crystals that are bonded in three dimensions, it lay typically 13% above single crystals' measured values and 50% above polycrystals', and one in ten was off by a factor of 2."}, "notes": ["The crystal is taken as perfectly ordered, and any mixing of its elements on one kind of site, as in a solid solution, would usually lower the conductivity, and greatly if their masses differ widely.", "The conductivity is a mean over directions, for the perfect lattice as it is at 0 K, whether or not that survives to this temperature.", "The force constants were fitted to the forces in 118 randomly displaced supercells, with Born charges found by perturbation theory in our DFT code with r²SCAN.", "The strongest bonds set the cubic forces' share, which says little of a loosely held atom.", "The carriers' medians are weighted by the heat that each mode carries, and that of the free path needn't be the product of the other two. These medians follow whichever modes still carry the heat, so more scattering can raise them.", "Branches are counted from the lowest at each wavevector.", "The phonons' mesh has 729 wavevectors, and a listed mode's share of the heat is that of all its equivalent wavevectors together. The modes nearest Γ also stand for the longer waves that the mesh misses, so their shares, and those of the lowest frequencies, depend on the mesh.", "Tunnelling between branches is in the conductivity, and is left out of the shares of the heat and of the medians.", "The 4f levels of Tb, which scatter phonons and hold heat in a real crystal, are left out.", "Wavevectors q are in the reciprocal axes of the conventional cell.", "Our tests of these vibrations against measurement had no crystal with a partly filled 4f shell in the core.", "The values leave out spin–orbit coupling.", "The remaining notes are on the crystal's structure and ground state.", "Tb is calculated as trivalent, with its 4f electrons held in the core, so their moment and levels are left out. Its PAW file is pslibrary's, regenerated with an added f projector that was set by agreement with VASP.", "Tb's filled 4f level can really lie above the anions' bands, and narrow the gap greatly.", "The gap in r²SCAN is usually too narrow, unless a real 4f level lies inside it.", "The ground state's values with spin–orbit coupling are our DFT code's without it, plus the changes that VASP finds in r²SCAN, since our DFT code can't add it with our PAW files that hold 4f electrons in the core."], "structure": {"cell": {"a": 5.13, "b": 5.462, "c": 5.323, "beta": 96.57}, "sites": [["Tb", "2e", 0, 0.2352, 0.25], ["Ta", "2f", 0.5, 0.6945, 0.25], ["O", "4g", 0.252, 0.0838, 0.6008], ["O", "4g", 0.2684, 0.4381, 0.9902]], "relaxed_in": "r²SCAN", "starting_structure": "a calculated one from the Materials Project"}, "values": {"conductivity_W_per_m_K": 7.3, "conductivity_by_axis_W_per_m_K": {"a": 8.1, "b": 5.3, "c": 8.2}, "principal_conductivities_W_per_m_K": [5.3, 7.5, 9.0], "isotopically_pure_conductivity_W_per_m_K": 7.3, "conductivity_in_100_nm_grains_W_per_m_K": 4.9, "conductivity_by_axis_within_one_100_nm_grain_W_per_m_K": {"a": 5.3, "b": 3.8, "c": 5.5}, "frequency_below_which_heat_is_carried_in_100_nm_grains_cm-1": {"50%": 85, "90%": 357}, "percent_of_heat_by_the_lowest_three_branches_in_100_nm_grains": 60, "lattice_thermal_diffusivity_mm2_per_s": 2.9, "isochoric_heat_capacity_MJ_per_m3_K": 2.55, "heat_carriers": {"median_free_path_nm": 32, "median_speed_km_per_s": 2.8, "median_lifetime_ps": 11, "percent_of_heat_capacity_that_carries_half_the_heat": 1.2}, "frequency_below_which_heat_is_carried_cm-1": {"50%": 64, "90%": 265}, "percent_of_heat_by_frequency_cm-1": {"0 to 50": 36, "50 to 100": 36, "100 to 150": 12, "150 to 200": 4, "200 to 250": 2, "250 to 300": 2, "300 to 350": 2, "350 to 400": 1, "400 to 450": 1, "over 450": 4}, "percent_of_heat_by_branch": {"1": 19, "2": 29, "3": 25, "4": 2, "5": 3, "6": 2, "7 to 36": 20}, "modes_that_carry_the_most_heat": [{"branch": 3, "at": "q = (1/9, 0, 0)", "equivalent_wavevectors": 2, "frequency_cm-1": 44, "speed_km_per_s": 5.9, "lifetime_ps": 66, "percent_of_heat": 4.9}, {"branch": 3, "at": "q = (0, 0, 1/9)", "equivalent_wavevectors": 2, "frequency_cm-1": 42, "speed_km_per_s": 5.9, "lifetime_ps": 65, "percent_of_heat": 4.5}, {"branch": 2, "at": "q = (1/9, 0, 1/9)", "equivalent_wavevectors": 2, "frequency_cm-1": 34, "speed_km_per_s": 3.1, "lifetime_ps": 110, "percent_of_heat": 1.7}, {"branch": 2, "at": "q = (1/9, 0, −1/9)", "equivalent_wavevectors": 2, "frequency_cm-1": 30, "speed_km_per_s": 3.0, "lifetime_ps": 100, "percent_of_heat": 1.7}, {"branch": 3, "at": "q = (0, 1/9, 1/9)", "equivalent_wavevectors": 4, "frequency_cm-1": 51, "speed_km_per_s": 5.2, "lifetime_ps": 18, "percent_of_heat": 1.6}, {"branch": 2, "at": "q = (1/9, 1/9, 0)", "equivalent_wavevectors": 4, "frequency_cm-1": 30, "speed_km_per_s": 3.0, "lifetime_ps": 50, "percent_of_heat": 1.6}, {"branch": 2, "at": "q = (0, 1/9, 1/9)", "equivalent_wavevectors": 4, "frequency_cm-1": 30, "speed_km_per_s": 3.1, "lifetime_ps": 39, "percent_of_heat": 1.3}, {"branch": 3, "at": "q = (1/9, 1/9, 0)", "equivalent_wavevectors": 4, "frequency_cm-1": 53, "speed_km_per_s": 5.2, "lifetime_ps": 14, "percent_of_heat": 1.3}], "heat_capacity_weighted_anharmonic_linewidth_percent_of_frequency": 1.8, "cubic_forces_at_classical_thermal_displacements_percent_of_harmonic": 14, "four_phonon_percent_of_heat_carrying_phonons_scattering": 4, "tunnelling_percent_of_conductivity": 4}, "ground_state": {"method": "r²SCAN", "program": "our DFT code", "energy_above_hull_meV_per_atom": 0, "magnetic_order_without_4f_moments": "none"}, "notes_on_the_results": {"notes": ["The direction of the lowest principal value lies along b.", "The conductivity would be 4% higher without four-phonon scattering, and unchanged in the relaxation-time approximation.", "Our own correction for the longest sound waves, which phono3py's mesh samples poorly, gives 13% of the conductivity.", "The grains' walls are taken to scatter every phonon. The conductivity in grains includes 0.31 W/(m K) of tunnelling, which was calculated again with the walls' scattering added to the modes' widths. The values by axis within one grain include tunnelling.", "Tunnelling isn't calculated again for the mean values without four-phonon scattering and with one isotope of each element, but is held at 0.30 W/(m K).", "By the fitted force constants, the lowest optical mode at Γ is 110 cm⁻¹, with 54% of its kinetic energy on Tb and 43% on Ta; and the lowest mode of the waves that double the cell, at q = (0, 1/2, 0), is 68 cm⁻¹, with 48% of its kinetic energy on Tb and 45% on Ta. A mode can be low because its atoms are heavy, so these shares needn't show which atom is held most loosely.", "A separate calculation of its harmonic spectrum, by frozen waves, found no imaginary mode at its own wavevectors."]}, "run_times": {"this_property": ["Drawing of randomly displaced supercells: 1 s on 4 vCPUs (Intel Xeon).", "Our DFT code, r²SCAN single point, 54 runs: from 9 s (60 atoms, 6 k-points) to 17 s (60 atoms, 2×2×2 k-mesh) on 16 vCPUs (AMD EPYC), summing to 11 min.", "Our DFT code, r²SCAN single point, 68 runs: from 7 s (36 atoms, 6 k-points) to 27 s (48 atoms, 2×2×2 k-mesh) on 4 vCPUs (AMD EPYC), summing to 20 min.", "Our DFT code, r²SCAN DFPT permittivity and Born charges with their ground state (12 atoms, 72 k-points, 288-point k-mesh for the field's response in a reduced basis, 8×8×8 k-mesh for the sum of the electric susceptibility): 94 s on 16 vCPUs (AMD EPYC).", "phono3py and FourPhonon, phonon Boltzmann transport with three-phonon scattering and randomly sampled four-phonon processes, after a fit of force constants to given forces (12 atoms, 729 three-phonon q-points): 7.8 min on 16 vCPUs (AMD EPYC).", "Together these used 6.6 vCPU-hours."]}}